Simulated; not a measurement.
{"formula": "Ti13O22", "space_group": "P-1", "property": "band gap", "method": {"name": "HSE06, without phonons or spin–orbit coupling", "program": "dft", "known_error": "In our tests on seven magnetic oxides of Ti or V, HSE06's gap was 0.9 to 2.2 eV wider than the measured one."}, "notes": ["Whether the gap is direct is judged in the zone of the magnetic cell, which is twice as large as the crystal's primitive cell and folds its bands.", "HSE06 can hold up moments and open a false gap in a compound that is really a metal, as many with one d electron or a mixed valence are.", "The remaining notes are on the crystal's structure and ground state.", "r²SCAN+U can choose the wrong magnetic order, or give one to a crystal that really has none.", "A U can give moments to a compound with one d electron that really has none, as it does the metal SrVO₃, and VO₂, whose ions really pair.", "With a U, an order of the d orbitals can distort a crystal far more than it really does."], "caution": "The crystal's structure or ground state is in some doubt; see the notes after the results.", "structure": {"cell": {"a": 7.729, "b": 7.733, "c": 14.009, "alpha": 89.83, "beta": 89.86, "gamma": 83.89}, "sites": [["Ti", "1a", 0, 0, 0], ["Ti", "1h", 0.5, 0.5, 0.5], ["Ti", "2i", 0.0367, 0.4325, 0.1492], ["Ti", "2i", 0.0674, 0.4622, 0.3498], ["Ti", "2i", 0.0735, 0.1861, 0.8139], ["Ti", "2i", 0.1762, 0.8318, 0.6544], ["Ti", "2i", 0.1847, 0.0721, 0.186], ["Ti", "2i", 0.2254, 0.2288, 0.4997], ["Ti", "2i", 0.2766, 0.2768, 0.9999], ["Ti", "2i", 0.3112, 0.4296, 0.6869], ["Ti", "2i", 0.329, 0.6729, 0.1576], ["Ti", "2i", 0.4286, 0.3138, 0.3126], ["Ti", "2i", 0.4351, 0.0356, 0.8483], ["Ti", "2i", 0.4609, 0.063, 0.648], ["O", "2i", 0.0085, 0.2511, 0.4148], ["O", "2i", 0.0254, 0.9761, 0.7446], ["O", "2i", 0.0483, 0.2223, 0.0788], ["O", "2i", 0.1063, 0.6283, 0.24], ["O", "2i", 0.1075, 0.3846, 0.5977], ["O", "2i", 0.1189, 0.3887, 0.9016], ["O", "2i", 0.1251, 0.6045, 0.7429], ["O", "2i", 0.1375, 0.8614, 0.1021], ["O", "2i", 0.1989, 0.3026, 0.2482], ["O", "2i", 0.2241, 0.0494, 0.9201], ["O", "2i", 0.2345, 0.01, 0.5785], ["O", "2i", 0.2488, 0.4943, 0.0823], ["O", "2i", 0.278, 0.4549, 0.4183], ["O", "2i", 0.3034, 0.1994, 0.749], ["O", "2i", 0.355, 0.6455, 0.6079], ["O", "2i", 0.3672, 0.8897, 0.2376], ["O", "2i", 0.3804, 0.1175, 0.4014], ["O", "2i", 0.3886, 0.1181, 0.0979], ["O", "2i", 0.391, 0.8706, 0.7442], ["O", "2i", 0.4458, 0.294, 0.5769], ["O", "2i", 0.4767, 0.5242, 0.2403], ["O", "2i", 0.4935, 0.2503, 0.9174]], "relaxed_in": "r²SCAN+U (U = 1.4 eV on Ti)", "starting_structure": "a calculated one from the Materials Project"}, "values": {"band_gap_eV": 1.43, "gap_type": "direct", "least_direct_gap_eV": 1.43, "sizes_of_the_largest_moments_within_atomic_spheres_μB": {"Ti": 0.68}}, "ground_state": {"method": "r²SCAN+U", "program": "dft", "energy_above_hull_meV_per_atom": 38, "band_gap_eV": 0.78, "magnetic_order": "antiferromagnetic", "kind_of_order_is_decided_in_this_method": false}, "notes_on_the_results": {"notes": ["The remaining notes are on the crystal's structure and ground state.", "The crystal's relaxation began in space group Cmce with 70 atoms in the primitive cell, and didn't keep that symmetry.", "The magnetic order is undecided, since the lowest states are too close to rank with confidence.", "Against the structure on which the magnetic orders were first compared, the lowest one's relaxation shifts atoms by up to 0.09 Å."]}, "run_times": {"this_property": ["HSE06 single point with band energies (140 atoms, 3 k-points, bands at 3 k-points, spin-polarised): 13 min on 32 vCPUs (Intel Xeon)."]}}